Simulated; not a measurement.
{"formula": "CrGeAsO", "space_group": "Pmc2_1", "property": "altermagnetism and spin splitting", "method": {"name": "r²SCAN", "program": "dft", "known_error": "Its classing of a given order agreed with a second analysis for all 137 antiferromagnets in our tests, so it is as sure as the calculated order and structure."}, "notes": ["In the calculated order, spins are opposed in all of the Cr–Cr pairs at 3.38 Å and in none at 3.94 Å. The real crystal's pattern can be another.", "The remaining notes are on the crystal's structure and ground state.", "r²SCAN can give a metal moments that are too large, or that the real one lacks, and can choose the wrong order."], "caution": "The crystal's structure or ground state is in some doubt; see the notes after the results.", "values": {"is_altermagnet": false, "largest_spin_moment_within_a_sphere_μB": 3.47, "best_other_order_less_best_altermagnet_meV_per_magnetic_atom": -17}, "structure": {"cell": {"a": 5, "b": 5.233, "c": 5.09}, "sites": [["Cr", "2a", 0, 0.2872, 0], ["Ge", "2b", 0.5, 0.3013, 0.4148], ["As", "2a", 0, 0.2092, 0.5017], ["O", "2b", 0.5, 0.3627, 0.0495]], "relaxed_in": "r²SCAN", "starting_structure": "a calculated one from the Open Quantum Materials Database"}, "ground_state": {"method": "r²SCAN", "program": "dft", "energy_above_hull_meV_per_atom": 536, "magnetic_order": "antiferromagnetic"}, "notes_on_the_results": {"notes": ["It isn't an altermagnet, since a translation takes one spin's atoms to the other's, which makes the two spins' bands the same at every k-point. Of the orders that were searched, the best altermagnet lies 17 meV per Cr higher. That compares the best order of each sort on the structure and k-points of the search's rougher runs, and so leaves out what each gains by relaxing.", "The remaining notes are on the crystal's structure and ground state.", "The crystal's relaxation moved far from the starting structure.", "Another structure of this formula, one from OQMD in space group P4/nmm, lies 90 meV per atom below the crystal."]}}